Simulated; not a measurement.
{"formula": "Ba2ScGaO5", "space_group": "Imma", "property": "electric field gradients and quadrupole couplings", "method": {"name": "r²SCAN", "program": "dft", "known_error": "In our tests on 74 crystals, 83 quadrupole couplings of various elements lay typically 10% from the measured ones, and within 25% four times in five, though small ones can be far off."}, "notes": ["The gradients are for atoms at rest. Vzz is the tensor's principal value of largest size. A coupling is the size of eQVzz/h, for the isotope's tabulated quadrupole moment Q (Stone, IAEA, INDC(NDS)-0833, 2021). A site's number counts its element's sites in the structure's order.", "The remaining notes are on the crystal's structure and ground state.", "The gap in r²SCAN is typically 20 to 30% too narrow, by our tests."], "values": {"sites": {"Ba": {"Vzz_1e21_V_per_m2": 10.3, "asymmetry": 0.52, "isotope": "137Ba", "quadrupole_coupling_size_MHz": 58.9, "highest_NQR_line_MHz": 30.8}, "Sc": {"Vzz_1e21_V_per_m2": 4.95, "asymmetry": 0.24, "isotope": "45Sc", "quadrupole_coupling_size_MHz": 26.3, "highest_NQR_line_MHz": 5.61}, "Ga": {"Vzz_1e21_V_per_m2": -8.8, "asymmetry": 0.03, "Vzz_axis": "along b", "isotope": "69Ga", "quadrupole_coupling_size_MHz": 36.4, "highest_NQR_line_MHz": 18.2}, "O1": {"Vzz_1e21_V_per_m2": 8.63, "asymmetry": 0.37, "isotope": "17O", "quadrupole_coupling_size_MHz": 5.34, "highest_NQR_line_MHz": 1.56}, "O2": {"Vzz_1e21_V_per_m2": -0.55, "asymmetry": 0.6, "isotope": "17O", "quadrupole_coupling_size_MHz": 0.343, "highest_NQR_line_MHz": 0.097}, "O3": {"Vzz_1e21_V_per_m2": 7.27, "asymmetry": 0.04, "isotope": "17O", "quadrupole_coupling_size_MHz": 4.5, "highest_NQR_line_MHz": 1.35}}}, "structure": {"cell": {"a": 5.903, "b": 15.39, "c": 6.053}, "sites": [["Ba", "8h", 0, 0.1185, 0.5038], ["Sc", "4a", 0, 0, 0], ["Ga", "4e", 0, 0.25, 0.0629], ["O", "4c", 0.25, 0.25, 0.25], ["O", "8g", 0.25, 0.0099, 0.25], ["O", "8h", 0, 0.1426, 0.9369]], "relaxed_in": "r²SCAN", "starting_structure": "a guess, made by putting other elements into another crystal's structure, and relaxing or resizing it with learned potentials"}, "ground_state": {"method": "r²SCAN", "program": "dft", "energy_above_hull_meV_per_atom": 11, "magnetic_order": "none"}, "notes_on_the_results": {"notes": ["By Löwdin's projections, Ga's p orbital along the axis of Vzz holds 0.48 electrons, and the two across it 0.45 each on average. These counts move charge from anions to cations, so they compare only between sites with like neighbours, and to about 0.03 electron. In our tests an imbalance of under 0.2 electron followed the gradient poorly.", "The remaining notes are on the crystal's structure and ground state.", "The crystal lies 11 meV per atom above another structure of this formula, one from our own calculations in space group Cmcm."]}, "run_times": {"this_property": ["r²SCAN single point with electric field gradients (18 atoms, 147 k-points): 17 s on 4 vCPUs (AMD EPYC).", "r²SCAN single point (18 atoms, 147 k-points): 26 s on 4 vCPUs (AMD EPYC).", "Together these used 2.9 vCPU-minutes."]}}